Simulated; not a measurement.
{"step": "Pt(CH3)3(Cp)* → Pt(CH2)(CH3)2(Cp)* + H*", "covered_by": "CH3*, 6 in the cell, or 3.8 a nm²", "abbreviations": {"Cp": "cyclopentadienyl, C5H5"}, "face": "PtSi(011)", "about": "Part of a network of reactions for the thermal atomic layer deposition of PtSi on itself. The slab was cut from the crystal at rev-vdW-DF2's lattice (a = 5.657, b = 3.626, c = 5.967 Å), and is 8.2 Å thick, with its lowest 50% of atoms held and Si outermost. In rev-vdW-DF2 it had the lowest surface energy of 37 endings of 9 low-index faces that aren't polar, each in its smallest cell, at chemical potentials midway between those of the film's equilibria with its two neighbouring solids. In rev-vdW-DF2's tests of this slab with Cl, CO and an adatom, a finer k-mesh than the energies' moved an energy of adsorption by up to 0.02 eV (1.4%), and more held layers by 0.11 eV (9.7%), where the percentages are of those energies' mean size.", "method": "Plane-wave PAW DFT in our DFT code. rev-vdW-DF2 made the structures and vibrations, from starts that learned potentials proposed, and r²SCAN+rVV10, optB88-vdW and RPBE are single points on those structures. optB88-vdW is close kin to rev-vdW-DF2, so their agreement shows little. RPBE has no dispersion, so it binds large fragments too weakly, to the slab and to each other. A star marks what is adsorbed. Energies are electronic, with no zero-point energy unless they say so. PET-MAD ran with D3 dispersion. The slab is Pt48Si48, with its lowest 48 atoms held, in a cell of 1.58 nm² by 27.5 Å, with a dipole correction. Its k-mesh is 2×2 shifted for structures and 2×2 shifted for energies, which are extrapolated from a Gaussian smearing of 0.2 eV. Each energy had a search for lower electronic states. rev-vdW-DF2's also tested for a magnet, and the other methods have spin only where it found one. In a bond or a structure the slab's atoms are marked (s) and the layer's (l), and z is from the slab's highest atom under the layer alone. Atoms count as bonded within 1.22 times the sum of their covalent radii plus 0.1 Å, and hollows of different stacking aren't told apart. Wavenumbers are with the slab held still, so by the reduced mass the stretch of a bond to one of its atoms is too low, by up to about half where that atom is much the lighter. The layer is held still too, so the stretch of a heavy atom's bond to one of its light atoms can be several times too low. The layer's copies are spectators, and whatever the equation names is added to them. Every structure has that same count, which stay whole on the slab but are arranged anew, and its energy is taken against the layer alone, as its own search arranged it, which needn't be the lowest way. What is added can squeeze the spectators into the rest of a small cell, which can cost more than on a wide face at this coverage. Only a metal atom that is added, bare or in a complex, may bond to spectators, and not if one of its ligands is their like. Any other bond to one counts as another species, and so as another step. Whether such a layer would form, or last at a process's temperature, isn't tested here. Each reactant and product is at its lowest found, in a cell of its own with the whole layer. But Pt(CH3)3(Cp)* was sought by landing the free molecule, so a lower form may lie behind a barrier. A path may pass through such a form, and the values still count from the given one.", "the_layer_alone_in_rev-vdW-DF2": {"copies_by_their_bonds": {"C to 1 Si": 6}}, "search": "The learned potential PET-MAD began 18 scans and 40 guesses with the bonds half made, tried tops in 112 further arrangements of the spectators, and refined the lowest. DFT tried 2 of its lowest paths, and a lower one may exist. Moves between sites, of the spectators too, are taken to be faster than the step.", "known_errors": ["Against 15 barriers of small molecules on Ru, Rh, Ir and NiAl, derived from measurements (three are those of functionals that match molecular beams, one of them RPBE), the mean absolute error was 0.41 eV (46% of the mean size) in rev-vdW-DF2, 0.50 (55%) in r²SCAN+rVV10, 0.35 (39%) in optB88-vdW and 0.16 (18%) in RPBE. On average rev-vdW-DF2 put the 7 from the gas 0.56 eV (77%) too low, the 5 splittings on the surface 0.29 eV (31%) too low and the 3 recombinations 0.28 eV (22%) too high. In rev-vdW-DF2, 29 differences between them of over 0.2 eV (0.87 on average) were 58% off, and 86% had the right sign. So rev-vdW-DF2 missed our pass mark (0.2 eV and 25%, with differences under 50% off and 85% right in sign). RPBE met it. Trends between faces are barely tested. No measured case had a halogen, a precursor or a large ligand, or was on Mo or a silicide.", "In all 26 whole reactions that were checked against tabulated enthalpies (of metal halides, carbonyls and RuO₄), all four methods put the way from the gaseous precursor to the film too far uphill, by a mean 1.6 to 1.9 eV a molecule (47% to 57% of the mean size). Their spread doesn't show this error, and how it's shared among the steps is unknown.", "That check is of clean faces. Among spectators only two values were checked, water's binding among O on Ru and CO's barrier to burning among O on Rh (with 0.44 of a layer, against the measured 0.5), and the mean absolute error was 0.18 eV (20% of the mean size) in rev-vdW-DF2, 0.33 (37%) in r²SCAN+rVV10, 0.18 (21%) in optB88-vdW and 0.27 (30%) in RPBE. These are too few for a pass.", "A lower arrangement may exist. A fragment that is no step's reactant has seldom had such a start.", "Of 161 random states and tops on covered faces, a search twice as long from another seed found one lower by over 0.1 eV for 29 (18%), by 1.12 eV at most, and only a higher one for 25. It found one for 1 of the 2 that had none.", "In 14 random cases with no spin in the narrower cells, VASP's r²SCAN+rVV10 gave the saddles' heights over their two ends within 0.008 eV of this program's on average (1.0% of their mean size), and 0.04 eV at worst."], "outcome": "The top is a saddle that was converged on DFT's forces, with a negative curvature along its mode. DFT relaxations from its two sides gave the structures before and after it. Those could stop at 0.05 eV/Å, so either may be a shelf and no true minimum.", "top_above_the_reactants_eV": {"covered": {"rev-vdW-DF2": 2.1, "r²SCAN+rVV10": 2.28, "optB88-vdW": 2.25, "RPBE": 1.72, "range": "0.56 eV, 27% of their mean size (0.18 eV without RPBE)"}, "clean": {"r²SCAN+rVV10": 1.15, "optB88-vdW": 1.19, "RPBE": 1.34}}, "top_above_the_free_molecule_eV": {"covered": {"rev-vdW-DF2": 0.53, "r²SCAN+rVV10": 0.35, "optB88-vdW": 0.47, "RPBE": 1.98, "range": "1.63 eV, 196% of their mean size (0.18 eV without RPBE)", "signs": "agree"}, "clean": {"r²SCAN+rVV10": 0.09, "optB88-vdW": 0.28, "RPBE": 1.46}}, "rise_of_the_top_from_the_clean_face_eV": {"r²SCAN+rVV10": 0.26, "optB88-vdW": 0.18, "RPBE": 0.52, "signs": "agree"}, "rates": {"about": "By transition-state theory, at kT/h over the highest in free energy of the top and the two sides, with no tunnelling, diffusion or count of equivalent paths. Where two fragments meet, a constant is per site, and is to be multiplied by both coverages. The adsorbate's atoms vibrate harmonically on a rigid slab, with imaginary modes and those under 50 cm⁻¹ raised to that, which understates the entropy of what is loosely bound. They leave out the layer's own vibrations and the entropy of its arrangements. The products apart have no energy here, so no rise to them is counted.", "°C": [200, 300, 400], "forward": {"rev-vdW-DF2_zero_point_change_to_the_top_eV": -0.17, "rev-vdW-DF2_prefactor_over_the_top_at_300_°C_per_s": "7.5e+13", "log10_rate_constant_per_s": {"rev-vdW-DF2": [-6.8, -3.1, -0.5], "r²SCAN+rVV10": [-8.7, -4.7, -1.9], "optB88-vdW": [-8.3, -4.4, -1.6], "RPBE": [-2.7, 0.3, 2.4], "range": [6.0, 5.0, 4.3], "range_without_RPBE": [1.9, 1.6, 1.4]}}, "from_the_gas": {"about": "Of an ideal gas that is trapped at every collision, and then either leaves or takes this step, on 15 sites a nm². It assumes a free way to where the path begins, which may be a ready hole in the layer, so the real chance may be orders of magnitude lower.", "collisions_per_site_and_s_at_10_Pa": [4600.0, 4200.0, 3900.0], "log10_chance_per_collision_if_the_way_in_is_free": {"rev-vdW-DF2": [-10.5, -9.5, -8.9], "r²SCAN+rVV10": [-8.6, -8.0, -7.6], "optB88-vdW": [-9.8, -9.0, -8.4], "RPBE": [-25.9, -22.3, -19.7], "range": [17.3, 14.3, 12.1], "range_without_RPBE": [1.9, 1.5, 1.3]}}}, "in_rev-vdW-DF2": {"apart": {"Pt(CH3)3(Cp)*": "Pt to 1 Si; C to 1 Si", "H*": "H to 1 Si"}, "along_the_path": {"before": {"eV_against_the_top_on_the_structures_mesh": -1.12, "parting_C6–H9_Å": 1.1, "bonded": "it lies clear of the slab"}, "top": {"eV_against_the_top_on_the_structures_mesh": 0.0, "parting_C6–H9_Å": 1.41, "bonded": "C to 1 Si; H to 1 Si"}, "after": {"eV_against_the_top_on_the_structures_mesh": -1.31, "parting_C6–H9_Å": 2.82, "bonded": "C to 1 Si; H to 1 Pt"}}, "at_the_top": {"bonds_to_the_slab_Å": {"C6–Si(s)": [2.12], "H9–Si(s)": [1.73]}, "own_bonds_Å": {"Pt1–C2": 2.08, "Pt1–C6": 2.06, "Pt1–C10": 2.08, "Pt1–C14": 2.32, "Pt1–C16": 2.34, "C14–C16": 1.43, "Pt1–C18": 2.34, "C16–C18": 1.43, "Pt1–C20": 2.33, "C18–C20": 1.42, "Pt1–C22": 2.3, "C14–C22": 1.43, "C20–C22": 1.44}, "bader_charge_e": -0.23, "bader_charges_e": {"Pt1": 0.51, "C2": -0.09, "C6": -0.57, "C10": -0.08, "C14": -0.08, "C16": -0.11, "C18": -0.08, "C20": -0.09, "C22": -0.1}, "work_function_eV": {"the_layer_alone": 4.23, "with_it": 3.66}, "wavenumbers_cm-1": "1152i 26 29 46 58 63 69 88 108 127 154 187 235 251 264 272 304 382 528 539 551 570 575 588 763 783 789 806 810 816 828 833 854 859 887 912 957 988 999 1041 1045 1062 1104 1207 1229 1242 1243 1332 1334 1403 1405 1412 1415 1418 1426 1510 2859 2881 2928 2941 3016 3027 3031 3038 3110 3123 3138 3145 3157", "to_the_nearest_spectators_Å": ["H4–H(l) 2.36", "H7–H(l) 2.51", "C16–H(l) 2.77"], "structure_Å": "Pt1 0.00 0.00 3.38; C2 1.90 0.84 3.43; H3 1.93 1.67 2.71; H4 2.67 0.11 3.16; H5 2.09 1.21 4.45; C6 0.66 -1.11 1.78; H7 0.19 -2.11 1.75; H8 1.74 -1.37 1.89; H9 1.25 -0.42 0.70; C10 0.87 -1.54 4.49; H11 0.99 -1.20 5.53; H12 1.85 -1.82 4.09; H13 0.21 -2.41 4.46; C14 -1.11 1.89 4.14; H15 -0.55 2.76 4.47; C16 -1.56 1.65 2.80; H17 -1.44 2.30 1.95; C18 -2.24 0.38 2.80; H19 -2.67 -0.09 1.92; C20 -2.21 -0.15 4.12; H21 -2.64 -1.10 4.44; C22 -1.49 0.78 4.95; H23 -1.30 0.67 6.02; Si(s) -0.24 -0.77 -0.11; H(l) 4.58 0.67 1.89; H(l) -2.21 -2.57 2.31; H(l) -4.08 2.66 2.27"}}, "notes": ["Pt(CH3)3(Cp)* is bound differently on the clean face (C to 1 Si), so the two faces' values are of unlike states.", "In RPBE the reactant lies above the free molecule at this structure, so barriers and rates from that state mean little there."], "run_times": ["a search for a fragment's layers with the learned potential PET-MAD (176 atoms): 6,573 s on 16 vCPUs (AMD EPYC).", "anneals by molecular dynamics, and relaxations with a learned potential, and not DFT (120 atoms): 118 s on one shared H100.", "relaxations with a learned potential, and not DFT (120 atoms): 1 s on one shared H100.", "rev-vdW-DF2 relaxation of a slab in our DFT code, 4 runs (120 atoms): 216 to 423 s each on 16 vCPUs (AMD EPYC).", "rev-vdW-DF2 single point on a slab in our DFT code, with a search for lower electronic states, 4 runs (120 to 143 atoms): 54 to 1,012 s each on 16 vCPUs (AMD EPYC, Intel Xeon).", "a search for a fragment's poses with the learned potential PET-MAD (119 atoms): 1,479 s on 16 vCPUs (Intel Xeon).", "a search for a step's saddles with the learned potential PET-MAD, 2 runs (119 to 143 atoms): 1,613 to 3,614 s each on 16 vCPUs (AMD EPYC, Intel Xeon).", "a search for a fragment's poses among spectators with the learned potential PET-MAD (143 atoms): 1,593 s on 16 vCPUs (Intel Xeon).", "rev-vdW-DF2 search for a saddle and its ends in our DFT code, with the learned potential PET-MAD choosing the steps (143 atoms): 2,619 s on 16 vCPUs (Intel Xeon).", "r²SCAN+rVV10 single point on a slab in our DFT code, with a search for lower electronic states, 2 runs (120 to 143 atoms): 208 to 286 s each on 16 vCPUs (AMD EPYC, Intel Xeon).", "optB88-vdW single point on a slab in our DFT code, with a search for lower electronic states, 2 runs (120 to 143 atoms): 77 to 135 s each on 16 vCPUs (Intel Xeon).", "RPBE single point on a slab in our DFT code, with a search for lower electronic states, 2 runs (120 to 143 atoms): 38 to 144 s each on 16 vCPUs (AMD EPYC, Intel Xeon).", "rev-vdW-DF2 force constants of an adsorbate by finite differences in our DFT code, 4 runs (143 atoms): 1,187 to 1,822 s each on 16 vCPUs (Intel Xeon)."]}